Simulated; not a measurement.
{"fragment": "chd", "formula": "C6H8", "covered_by": "acac*, 3 in the cell, or 1.9 a nm²", "abbreviations": {"acac": "acetylacetonate, C5H7O2", "chd": "1,3-cyclohexadiene, C6H8"}, "face": "Rh(111)", "about": "Part of a network of reactions for the thermal atomic layer deposition of Rh on itself. The slab was cut from the crystal at rev-vdW-DF2's lattice (a = 3.811 Å), and is 6.6 Å thick, with its lowest 50% of atoms held. In rev-vdW-DF2's tests of this slab with Cl, CO and an adatom, a finer k-mesh than the energies' moved an energy of adsorption by up to 0.01 eV (0.6%), a wider cell (where the site was the same) by 0.04 eV (2.1%), and more held layers by 0.06 eV (3.0%), where the percentages are of those energies' mean size. The clean slab has no moment in rev-vdW-DF2, but r²SCAN+rVV10 has a magnetic state that is 3 meV an atom lower, which isn't used.", "method": "Plane-wave PAW DFT in our DFT code. rev-vdW-DF2 made the structures and vibrations, from starts that learned potentials proposed, and r²SCAN+rVV10, optB88-vdW and RPBE are single points on those structures. optB88-vdW is close kin to rev-vdW-DF2, so their agreement shows little. RPBE has no dispersion, so it binds large fragments too weakly, to the slab and to each other. A star marks what is adsorbed. Energies are electronic, with no zero-point energy unless they say so. PET-MAD ran with D3 dispersion. The slab is Rh100, with its lowest 50 atoms held, in a cell of 1.57 nm² by 25 Å, with a dipole correction. Its k-mesh is 2×2 shifted for structures and 3×3 for energies, which are extrapolated from a Gaussian smearing of 0.2 eV. Each energy had a search for lower electronic states. rev-vdW-DF2's also tested for a magnet, and the other methods have spin only where it found one. In a bond or a structure the slab's atoms are marked (s) and the layer's (l), and z is from the slab's highest atom under the layer alone. Atoms count as bonded within 1.22 times the sum of their covalent radii plus 0.1 Å, and hollows of different stacking aren't told apart. Wavenumbers are with the slab held still, so by the reduced mass the stretch of a bond to one of its atoms is too low, by up to about half where that atom is much the lighter. The layer is held still too, so the stretch of a heavy atom's bond to one of its light atoms can be several times too low. The layer's copies are spectators, and whatever the equation names is added to them. Every structure has that same count, which stay whole on the slab but are arranged anew, and its energy is taken against the layer alone, as its own search arranged it, which needn't be the lowest way. What is added can squeeze the spectators into the rest of a small cell, which can cost more than on a wide face at this coverage. Only a metal atom that is added, bare or in a complex, may bond to spectators, and not if one of its ligands is their like. Any other bond to one counts as another species, and so as another step. Whether such a layer would form, or last at a process's temperature, isn't tested here.", "the_layer_alone_in_rev-vdW-DF2": {"copies_by_their_bonds": {"C to 1 Rh (×3); O to 1 Rh; O to 2 Rh": 3}}, "known_errors": ["Against 9 binding energies of H, O and small molecules on Ru, Rh and Ir, derived from measurements, the mean absolute error was 0.33 eV (29% of the mean size) in rev-vdW-DF2, 0.49 (43%) in r²SCAN+rVV10, 0.33 (29%) in optB88-vdW and 0.29 (25%) in RPBE. In rev-vdW-DF2, all of them were too strong. RPBE's error is mostly that of NH₃ and two alkanes, which it binds too weakly or not at all. In rev-vdW-DF2, 7 differences between them of over 0.2 eV (0.61 on average) were 25% off, and 100% had the right sign. So rev-vdW-DF2 missed our pass mark (0.2 eV and 25%, with differences under 50% off and 85% right in sign). Trends between faces are barely tested. No measured case had a halogen, a precursor or a large ligand, or was on Mo or a compound.", "That check is of clean faces. Among spectators only two values were checked, water's binding among O on Ru and CO's barrier to burning among O on Rh (with 0.44 of a layer, against the measured 0.5), and the mean absolute error was 0.18 eV (20% of the mean size) in rev-vdW-DF2, 0.33 (37%) in r²SCAN+rVV10, 0.18 (21%) in optB88-vdW and 0.27 (30%) in RPBE. These are too few for a pass.", "A lower arrangement may exist. A fragment that is no step's reactant has seldom had such a start.", "Of 161 random states and tops on covered faces, a search twice as long from another seed found one lower by over 0.1 eV for 29 (18%), by 1.12 eV at most, and only a higher one for 25. It found one for 1 of the 2 that had none.", "In 14 random cases with no spin in the narrower cells, VASP's r²SCAN+rVV10 gave the saddles' heights over their two ends within 0.008 eV of this program's on average (1.0% of their mean size), and 0.04 eV at worst."], "search": "The learned potential PET-MAD relaxed 56 starts, and then 48 changes to the lowest. Some were set aside, as it broke up (2 starts). Another learned potential relaxed the lowest again. DFT relaxed 5 of the proposed structures.", "reaction": "chd(g) → chd*", "its_energy_eV": {"covered": {"rev-vdW-DF2": -2.13, "r²SCAN+rVV10": -2.46, "optB88-vdW": -2.11, "RPBE": -0.03, "range": "2.43 eV, 144% of their mean size (0.35 eV without RPBE)", "signs": "too near zero to tell"}, "clean": {"rev-vdW-DF2": -2.4, "r²SCAN+rVV10": -2.81, "optB88-vdW": -2.3, "RPBE": -0.7}}, "rise_from_the_clean_face_eV": {"rev-vdW-DF2": 0.27, "r²SCAN+rVV10": 0.36, "optB88-vdW": 0.19, "RPBE": 0.67, "range": "0.48 eV, 129% of their mean size (0.17 eV without RPBE)", "signs": "agree"}, "in_rev-vdW-DF2": {"bonded": "C to 1 Rh (×4)", "bonded_on_the_clean_face": "C to 1 Rh (×4)", "bonds_to_the_slab_Å": {"C1–Rh(s)": [2.17], "C3–Rh(s)": [2.23], "C5–Rh(s)": [2.17], "C13–Rh(s)": [2.12]}, "own_bonds_Å": {"C1–C3": 1.46, "C3–C5": 1.43, "C5–C7": 1.51, "C7–C10": 1.52, "C1–C13": 1.48, "C10–C13": 1.52}, "bader_charge_e": -0.05, "bader_charges_e": {"C1": -0.1, "C3": -0.09, "C5": -0.08, "C7": 0.04, "C10": 0.05, "C13": -0.08}, "work_function_eV": {"the_layer_alone": 4.37, "with_it": 4.13}, "wavenumbers_cm-1": "114 119 135 213 259 330 384 431 515 528 558 710 760 818 823 855 889 898 933 969 994 1045 1073 1105 1125 1183 1225 1278 1301 1327 1360 1376 1408 1415 2520 2858 2925 2962 2974 3001 3007 3049", "to_the_nearest_spectators_Å": ["H14–H(l) 1.89", "H8–H(l) 2.21", "H6–O(l) 2.41"], "structure_Å": "C1 0.00 0.00 1.91; H2 0.18 -1.00 2.35; C3 -1.34 0.56 2.00; H4 -2.18 -0.11 2.19; C5 -1.57 1.97 2.11; H6 -2.59 2.27 2.36; C7 -0.48 2.90 2.56; H8 -0.30 3.73 1.81; H9 -0.83 3.47 3.44; C10 0.85 2.20 2.85; H11 0.83 1.82 3.90; H12 1.69 2.90 2.78; C13 1.10 0.99 1.96; H14 2.07 0.54 2.19; Rh(s) -0.12 -0.79 -0.11; Rh(s) -1.50 1.53 -0.01; Rh(s) 1.24 1.50 -0.09; H(l) 3.21 -0.92 2.57; H(l) 0.10 5.64 2.83; O(l) -4.81 1.44 1.89"}, "notes": ["Some of the clean face's values are from a cell of another width."], "run_times": ["a search for a fragment's layers with the learned potential PET-MAD (226 atoms): 5,466 s on 16 vCPUs (AMD EPYC).", "anneals by molecular dynamics, and relaxations with a learned potential, and not DFT (142 atoms): 129 s on one shared H100.", "relaxations with a learned potential, and not DFT, 2 runs (142 to 156 atoms): 2 to 3 s each on one shared H100.", "rev-vdW-DF2 relaxation of a slab in our DFT code, 9 runs (142 to 156 atoms): 173 to 439 s each on 16 vCPUs (AMD EPYC, Intel Xeon).", "a run of our DFT code that needed more memory (142 atoms): 953 s on 16 vCPUs (AMD EPYC).", "rev-vdW-DF2 single point on a slab in our DFT code, with a search for lower electronic states (142 atoms): 484 s on 32 vCPUs (AMD EPYC).", "a search for a fragment's poses with the learned potential PET-MAD (114 atoms): 579 s on 16 vCPUs (AMD EPYC).", "a search for a fragment's poses among spectators with the learned potential PET-MAD (156 atoms): 726 s on 16 vCPUs (AMD EPYC).", "rev-vdW-DF2 single point on a slab in our DFT code, with a search for lower electronic states, 3 runs (142 to 156 atoms): 87 to 1,378 s each on 16 vCPUs (AMD EPYC).", "r²SCAN+rVV10 single point on a slab in our DFT code, with a search for lower electronic states, 2 runs (142 to 156 atoms): 505 to 516 s each on 16 vCPUs (AMD EPYC).", "optB88-vdW single point on a slab in our DFT code, with a search for lower electronic states, 2 runs (142 to 156 atoms): 153 to 179 s each on 16 vCPUs (AMD EPYC).", "RPBE single point on a slab in our DFT code, with a search for lower electronic states, 2 runs (142 to 156 atoms): 143 to 151 s each on 16 vCPUs (AMD EPYC).", "rev-vdW-DF2 force constants of an adsorbate by finite differences in our DFT code, 3 runs (156 atoms): 1,143 to 1,652 s each on 16 vCPUs (AMD EPYC)."]}